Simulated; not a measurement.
{"property": "adsorption energy beyond DFT", "adsorbate": "SiCl4", "adsorbate_name": "silicon tetrachloride", "adsorbate_formula": "Cl4Si", "surface": "a free sheet of graphene", "series": ["Adsorption of the chlorosilanes on a free sheet of graphene, changing the number of Cl", "Adsorption of the methylchlorosilanes on a free sheet of graphene, changing the number of Cl", "Adsorption of the compounds SiX4 on a free sheet of graphene, changing the ligands", "Adsorption of the compounds MCl4 on a free sheet of graphene, changing the central atom M", "Adsorption of SiCl4 on layered materials, changing the material"], "definition": "The energy of the slab with one adsorbate, less those of the relaxed clean slab and the free adsorbate, so that a negative one means binding. It has no zero-point, thermal or spin–orbit term.", "slab": "The sheet has the bulk crystal's lattice, and one atom is held so that it can't drift. Its cell has 50 C, and one adsorbate on one side, which is 0.77 per nm².", "structures": "A value beyond DFT is from single points on r²SCAN+rVV10's lattice and structures, and not at its own minimum. The structure with the adsorbate is the lowest found in which it stays whole, from poses that learned potentials proposed. No atom of it is within bonding distance of the surface, and it has no ordinary hydrogen bond.", "methods": {"RPA": "Exact exchange and the RPA's correlation on PBEsol's orbitals, with PAW, cutoffs of 570 eV for the orbitals and 200 eV for the response, and the DFT code's own corrections for that cutoff and for the mesh. It takes the whole slab, without spin, in a cell 20 Å high, with a shifted 2×2 mesh, and the free adsorbate in a box. The slab has Fermi–Dirac smearing of 0.1 eV.", "the functionals": "Plane-wave PAW DFT, with a dipole correction and Gaussian smearing of 0.2 eV, extrapolated to none. r²SCAN+rVV10 relaxed the slabs at a cutoff of 570 eV with a shifted 3×3 mesh. rev-vdW-DF2 and RPBE-D3 are self-consistent single points on those structures, at 510 eV. D3 is the dftd3 library's, with zero damping for RPBE. The free adsorbate is in a box, at Γ with 0.01 eV of smearing. The DFT code's cutoffs are the middle of a smooth edge, and its single points have its search for lower electronic states. The slab's runs have no spin."}, "known_errors": {"beyond DFT": "This sort of face and adsorbate is unchecked against measurements. Against 7 measured energies of small molecules on graphite, RPA erred by 0.07 eV (24%) on average, nearly all by binding too weakly, which met our marks; r²SCAN+rVV10 erred by 0.01 eV (4%) in the same cases. In tests of convergence alone, a finer mesh or a higher response cutoff moved the RPA by 0.01 eV (1%) on average.", "the functionals": "Against 9 measured energies of hydrocarbons, N₂ and CO on graphite or graphene, r²SCAN+rVV10 passed our check. It missed them by 0.01 eV on average (3% of their mean), and changes between like cases by 0.02 eV (7%). The other methods' errors in the energies were 6% in rev-vdW-DF2 and 6% in RPBE-D3. None of those adsorbates had Cl or Si, so this case counts as unchecked. In 76 adsorptions of molecules on silicon and, less often, its oxide and nitride, mostly weak ones, the mean differences from our values corrected to CCSD(T) were 8% (0.05 eV) for r²SCAN+rVV10, 10% for rev-vdW-DF2, 12% for ωB97M-V, 15% for RPBE-D3 and 17% for HSE06-D3. In 70 random cases, two searches that were at least as thorough as this one differed by over 0.05 eV in five (by up to 1.2 eV, or about 50%), and in a sixth only one of them found a minimum with the molecule whole. So a lower structure is missed in a few per cent or more. In 25 cases, 1.3 to 2 times the area moved the energy by 0.02 eV on average (1%), and 0.19 at most. In 27 cases on nine crystalline faces, a slab half as thick again moved it by 0.01 eV on average (1%) and 0.08 at most, but on rutile TiO₂(110) the thickness moved it by up to 0.3 eV (12%)."}, "adsorption_energy_eV": {"RPA": -0.36, "r²SCAN+rVV10": -0.38, "rev-vdW-DF2": -0.37, "RPBE-D3": -0.36}, "agreement": "All the methods agree on the sign.", "structure": {"about": "In Å, from the slab's nearest atom, with z along the outward normal.", "cell_ang": [[12.274, 0.0, 0.0], [-6.137, 10.629, 0.0], [0.0, 0.0, 21.0]], "adsorbate": ["Si -2.39 1.43 4.06", "Cl -2.38 1.43 6.08", "Cl -2.39 3.34 3.38", "Cl -0.74 0.47 3.38", "Cl -4.04 0.48 3.39"], "nearest_atoms_of_the_slab": ["C 0.00 0.00 0.00", "C -2.45 4.25 0.01", "C -4.91 0.00 0.01", "C -1.23 3.54 0.00", "C 0.00 1.42 0.00", "C -3.68 -0.71 0.00", "C -4.91 1.42 0.01", "C -1.23 -0.71 0.00", "C -3.68 3.54 0.01", "C -2.45 0.00 0.00", "C -1.23 2.13 0.00", "C -3.68 2.13 0.01", "C -2.45 1.42 0.00"]}, "run_times": ["the RPA on PBEsol's orbitals, in the DFT code, 2 runs (50 to 55 atoms): 147 to 160 s each on one H200.", "the RPA on PBEsol's orbitals, for the free adsorbate, in the DFT code (5 atoms): 21 s on one H100."]}